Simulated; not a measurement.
{"formula": "Rb3CeU2O9", "space_group": "P3m1", "property": "magnetic ground state among collinear orders", "method": {"name": "r²SCAN+U (U = 1 eV on Ce and 1 eV on uranium)", "program": "dft", "known_error": "On oxides and halides of Ce and uranium we have tested it on only two measured magnets, which are too few to give its error."}, "notes": ["The moments are spins alone, and a site's is that within a sphere whose radius is about 0.4 of its atom's shortest bond.", "A label such as U2 counts that element's sites, in the structure's order.", "The values with spin–orbit coupling rest on a further run, with no atom moved and the spins started along c. All the others leave it out.", "The moments on uranium are the spins alone, without the orbital moment, which opposes the spin and is usually as large or larger. The real moments on uranium, and their order, may be quite different, or they may vanish.", "In our tests on UO₂, CeO₂ and CeF₃, the gap in r²SCAN+U was about 1 to 3 eV too narrow (against the measured gaps in Chen and Kaltsoyannis, J. Phys. Chem. C 126, 11426, 2022; Lukens et al., Chemical Science, 2023; and Itoh et al., Journal of Luminescence, 2009).", "With spin–orbit coupling a gap in r²SCAN+U is usually too narrow, so it needn't be nearer the real one than the gap without.", "With a U, an order of the f orbitals can distort a crystal far more than it really does."], "caution": "Some of these results are doubtful; see the notes after them.", "values": {"magnetic_order": "ferromagnetic", "kind_of_order_is_decided_in_this_method": false, "net_moment_μB_per_formula_unit": 1.0, "magnetisation_T": 0.047, "site_moments_μB": {"U2": 0.9}, "with_spin_orbit": {"sizes_of_spin_moments_μB": {"U": {"from": 0.02, "to": 0.83}}, "net_spin_moment_μB_per_formula_unit": 0.94}, "without_it_on_the_same_k_points": {"sizes_of_spin_moments_μB": {"U": {"from": 0.02, "to": 0.9}}, "net_spin_moment_μB_per_formula_unit": 1.0}, "list_of_orders": [{"order": "spins opposed in 2/3 of the U2–U2 pairs at 6.15 Å and all at 7.54 Å", "energy_meV_per_magnetic_atom": 0.0}, {"order": "parallel spins", "energy_meV_per_magnetic_atom": 0}, {"order": "spins opposed in none of the U2–U2 pairs at 6.15 Å and all at 7.54 Å", "energy_meV_per_magnetic_atom": 0.0}, {"order": "spins opposed in 2/3 of the U2–U2 pairs at 6.15 Å and none at 7.54 Å", "energy_meV_per_magnetic_atom": 0.1}]}, "structure": {"cell": {"a": 6.154, "c": 7.539}, "sites": [["Rb", "1a", 0, 0, 0], ["Rb", "1b", "1/3", "2/3", 0.3356], ["Rb", "1c", "2/3", "1/3", 0.6641], ["Ce", "1a", 0, 0, 0.4968], ["U", "1b", "1/3", "2/3", 0.8348], ["U", "1c", "2/3", "1/3", 0.1665], ["O", "3d", 0.1746, 0.8254, 0.6772], ["O", "3d", 0.4964, 0.5036, 0.9965], ["O", "3d", 0.8291, 0.1709, 0.3278]], "relaxed_in": "r²SCAN+U (U = 1 eV on Ce and 1 eV on uranium)", "starting_structure": "a calculated one from the Alexandria database"}, "ground_state": {"method": "r²SCAN+U", "program": "dft", "energy_above_hull_meV_per_atom": 33}, "notes_on_the_results": {"notes": ["By their coarse meshes of k-points, the list's energies can be several meV off.", "The lowest orders that were compared lie within 1 meV per magnetic atom of each other, so in this method the crystal would order only below about 10 K, if at all, unless other pairs of spins couple more strongly.", "The crystal's structure is within 0.1 Å of space group P-3m1.", "The crystal's relaxation began in space group P-3m1 with 15 atoms in the primitive cell, and didn't keep that symmetry.", "The magnetic order is undecided, since the lowest states are too close to rank with confidence. One of them has opposed spins and no net moment, and the values are for another.", "This is the lowest state found from five collinear starts. The list's distances and energies, per magnetic atom, are from rougher runs with fewer k-points, on the structure relaxed from parallel spins. With the full k-points, and relaxed only where that promised a gain, the best other state lies within 0.1 meV per magnetic atom of it. The list leaves out the state without moments, which lies at +863. The atoms that count as magnetic here are half of the U.", "The electrons with a U may settle in several states, and this is the lowest that a search found in this cell. The orbitals with a U have less symmetry than the starting structure, and the atoms were free to follow. A run that starts from free atoms' orbitals, with high parallel spins, ends instead in a metal. Before DFT's relaxation, which may have begun from a structure that a learned potential had relaxed, that lies 9 meV per atom above the lowest state that a search of the orbitals finds."]}}